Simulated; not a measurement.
{"formula": "C20H13ClO3", "space_group": "P-1", "property": "band gap", "method": {"name": "HSE06, without phonons or spin–orbit coupling, but for the values that name the coupling", "program": "dft", "known_error": "In our tests on crystals of molecules or rare-gas atoms, HSE06's gap was 2 to 4.6 eV narrower than our G₀W₀'s and 3.8 narrower than one measured band gap, though 0.3 above one edge of absorption."}, "notes": ["Coordinates of k are in the reciprocal axes of the conventional cell."], "structure": {"cell": {"a": 9.039, "b": 9.703, "c": 9.666, "alpha": 96.21, "beta": 113.29, "gamma": 101.72}, "sites": [["C", "2i", 0.0398, 0.4524, 0.1627], ["C", "2i", 0.0584, 0.8377, 0.8362], ["C", "2i", 0.1031, 0.222, 0.1795], ["C", "2i", 0.122, 0.6087, 0.8579], ["C", "2i", 0.1073, 0.3629, 0.5827], ["C", "2i", 0.1246, 0.2817, 0.696], ["C", "2i", 0.1498, 0.368, 0.1775], ["C", "2i", 0.17, 0.7539, 0.8581], ["C", "2i", 0.213, 0.125, 0.182], ["C", "2i", 0.2158, 0.0574, 0.4262], ["C", "2i", 0.2397, 0.0286, 0.2927], ["C", "2i", 0.2473, 0.4567, 0.586], ["C", "2i", 0.256, 0.9718, 0.5343], ["C", "2i", 0.3029, 0.9126, 0.2682], ["C", "2i", 0.2819, 0.2933, 0.8118], ["C", "2i", 0.3186, 0.8565, 0.5092], ["C", "2i", 0.341, 0.8264, 0.3757], ["C", "2i", 0.4056, 0.4686, 0.7019], ["C", "2i", 0.4224, 0.3858, 0.8141], ["C", "2i", 0.4485, 0.4328, 0.301], ["H", "2i", -0.0154, 0.3528, 0.492], ["H", "2i", 0.015, 0.2095, 0.694], ["H", "2i", 0.0816, 0.566, 0.1658], ["H", "2i", 0.0984, 0.9511, 0.8375], ["H", "2i", 0.1716, 0.1495, 0.4476], ["H", "2i", 0.2092, 0.5438, 0.8729], ["H", "2i", 0.2364, 0.5205, 0.4988], ["H", "2i", 0.2418, 0.9965, 0.6398], ["H", "2i", 0.3251, 0.8944, 0.1663], ["H", "2i", 0.2949, 0.2316, 0.9009], ["H", "2i", 0.354, 0.7917, 0.595], ["H", "2i", 0.3934, 0.7383, 0.3594], ["H", "2i", 0.455, 0.606, 0.0968], ["O", "2i", 0.2743, 0.1246, 0.0896], ["O", "2i", 0.3028, 0.4384, 0.185], ["O", "2i", 0.4526, 0.3576, 0.3933], ["Cl", "2i", 0.3739, 0.8306, 0.8885]], "relaxed_in": "r²SCAN+rVV10", "starting_structure": "a measured one from the Crystallography Open Database"}, "values": {"band_gap_eV": 4.03, "gap_type": "indirect, but nearly direct", "valence_top_at": "Γ", "conduction_bottom_at": "zone-boundary point k = (0.5, −0.5, 0)", "least_direct_gap_eV": 4.06, "least_direct_gap_at": "zone-boundary point k = (0, 0, 0.5)", "band_gap_with_spin_orbit_eV": 4.03}, "ground_state": {"method": "r²SCAN+rVV10", "program": "dft", "energy_above_hull_meV_per_atom": 232, "band_gap_eV": 3.19, "magnetic_order": "none"}, "notes_on_the_results": {"notes": ["Spin–orbit coupling doesn't change the gap in r²SCAN on this structure, and so is taken not to change HSE06's.", "The remaining notes are on the crystal's structure and ground state.", "Its volume ends 7% smaller than in the measured structure from which it began. The calculation leaves out thermal and zero-point expansion."]}, "run_times": {"this_property": ["HSE06 single point with band energies (74 atoms, 8 k-points, bands at 4 k-points): 24 s on 32 vCPUs (Intel Xeon).", "r²SCAN single point, 2 runs (74 atoms): 14 s (12 k-points) and 36 s (60 k-points) on 16 vCPUs (Intel Xeon).", "r²SCAN single point with band energies, 2 runs (74 atoms, 12 k-points): 14 s (bands at 38 k-points) and 25 s (bands at 68 k-points) on 16 vCPUs (AMD EPYC).", "r²SCAN+SOC single point with band energies (74 atoms, 12 k-points, with a search for the band edges over many further k-points): 84 s on 16 vCPUs (Intel Xeon).", "Together these used 59 vCPU-minutes.", "Of these, the runs added for a study of the band edges with spin–orbit coupling (methods run: r²SCAN, r²SCAN+SOC) used 46 vCPU-minutes.", "A calculation may also rest on runs that weren't added for it."]}}